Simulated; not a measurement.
{"formula": "Ca2Rh12Ge7", "space_group": "P-6", "property": "orbital make-up of the electronic states", "method": {"name": "r²SCAN, with Löwdin's projections of the states", "program": "our DFT code", "known_error": "In our tests on 61 crystals, our DFT code and VASP agreed within 0.05 eV on a centre and 1 point on a share nine times in ten, but another choice of orbitals often changes a share by 10 to 60% of itself, and typically moves a centre by 0.1 eV, or by 0.3 for an early metal's d and 0.7 for a metal's p."}, "notes": ["Our DFT code projects the states on free atoms' orbitals, made orthogonal by Löwdin's method, and our own script averages over energy, so counts and shares are approximate.", "A shell's centre is the mean energy of the middle 80% of its filled states, over all its element's atoms, and its marks are the means around their 10% and 90% points. Its count includes its share of the bonds, so a formally empty shell has one too.", "Energies are from the Fermi level, and states are counted down to −12 eV, or −17 for Ge 4s and Ge 4p. A shell may have gaps between its marks, so its centre is a mean and needn't be a level. Weight in a distant band can pull a mark far out, and the centre too.", "Densities of states are of both spins, and are converged to about 5%, except beside narrow peaks and in dips. Those at the Fermi level are averaged over about 0.1 eV, so beside a steep edge they take in its tail.", "The rest of the states lies in shells that aren't named, such as most elements' outer s, or in no orbital, as between the atoms. Most metals' empty p shells aren't projected on, so their neighbours' counts and shares take in part of that weight.", "The empty d shell of Ca is projected on for the shares, and not for the counts.", "The d shell of Ca is wide enough to take in part of the neighbours' states, so its weight at the Fermi level can be too high."], "structure": {"cell": {"a": 9.826, "c": 3.917}, "sites": [["Ca", "1a", 0, 0, 0], ["Ca", "1d", "1/3", "2/3", 0.5], ["Rh", "3j", 0.1065, 0.3931, 0], ["Rh", "3j", 0.3896, 0.2111, 0], ["Rh", "3k", 0.0506, 0.7704, 0.5], ["Rh", "3k", 0.5421, 0.1093, 0.5], ["Ge", "1e", "2/3", "1/3", 0], ["Ge", "3j", 0.0699, 0.6189, 0], ["Ge", "3k", 0.2643, 0.0426, 0.5]], "relaxed_in": "r²SCAN", "starting_structure": "a calculated one from the Alexandria database"}, "values": {"filled_shells": {"Rh 4d": {"electrons_per_atom": 8.4, "centre_eV": -2.6, "lower_mark_eV": -4.9, "upper_mark_eV": -0.9}, "Ge 4s": {"electrons_per_atom": 1.4, "centre_eV": -9.51, "lower_mark_eV": -10.4, "upper_mark_eV": -4.9}, "Ge 4p": {"electrons_per_atom": 2.8, "centre_eV": -3.97, "lower_mark_eV": -5.7, "upper_mark_eV": -1.3}}, "states_at_the_fermi_level_per_eV_per_atom": 0.47, "mean_states_per_eV_per_atom_in_ranges_from_the_fermi_level": {"−1.5 to 0 eV": 0.99, "−0.3 to 0 eV": 0.45, "0 to 0.3 eV": 0.47, "0 to 1.5 eV": 0.44}, "shares_at_the_fermi_level_percent": {"Rh 4d": 70, "Ge 4p": 18, "Ca 3d": 3, "Ge 4s": 3, "the rest": 6}, "states_at_the_fermi_level_per_eV_per_atom_of_its_element": {"Ca 3d": 0.16, "Rh 4d": 0.57, "Ge 4s": 0.039, "Ge 4p": 0.24}}, "ground_state": {"method": "r²SCAN", "program": "our DFT code", "energy_above_hull_meV_per_atom": 0, "magnetic_order": "none"}, "notes_on_the_results": {"notes": ["Within 1.5 eV of the Fermi level the density of states, per eV and atom and averaged over about 0.1 eV, is highest (1.52) at −1.45 eV. Within 1.5 eV of the Fermi level it is lowest (0.24) at the upper end of that range."]}, "run_times": {"this_property": ["Our DFT code, r²SCAN single point with density of states, 2 runs (21 atoms, 144 k-points, 1,088-point k-mesh for the density of states): 89 s to 2.3 min each on 16 vCPUs.", "Of these, the runs added for the analysis of the shells (methods run: r²SCAN) used 24 vCPU-minutes.", "Of these, the runs added for the analysis of the Fermi level (methods run: r²SCAN) used 37 vCPU-minutes.", "A calculation may also rest on runs that weren't added for it."]}}